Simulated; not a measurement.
{"formula": "Rb5Au3O2", "space_group": "Pbam", "property": "band gap", "method": {"name": "HSE06, without phonons or spin–orbit coupling, but for the values that name the coupling", "program": "dft", "known_error": "In our tests on 150 semiconductors to which it gave 1 to 4 eV, HSE06 missed the measured gap by 0.3 eV on average, and was up to about 1 eV too narrow in ionic ones."}, "notes": ["HSE06's band edges were sought on its k-mesh, at points where the ground state's bands lie at or near their edges, and where its own levels pointed to a narrower gap. So a place that symmetry doesn't fix is usually taken from those bands, and is only rough.", "The change that spin–orbit coupling makes to the gap is from HSE06 made self-consistent with it.", "In our tests on 16 gaps under 4 eV, HSE06 with the coupling was 0.2 eV narrower than measured on average, and it can be 1 eV narrower in an ionic crystal.", "Coordinates of k are in the reciprocal axes of the conventional cell."], "structure": {"cell": {"a": 7.267, "b": 14.175, "c": 5.615}, "sites": [["Rb", "2a", 0, 0, 0], ["Rb", "4g", 0.1113, 0.2642, 0], ["Rb", "4h", 0.1728, 0.6037, 0.5], ["Au", "2c", 0, 0.5, 0], ["Au", "4h", 0.1538, 0.8575, 0.5], ["O", "4g", 0.1773, 0.609, 0]], "relaxed_in": "r²SCAN+rVV10", "starting_structure": "a measured one from the Crystallography Open Database"}, "values": {"band_gap_eV": 1.99, "gap_type": "direct", "valence_top_at": "near k = (0.42, 0, 0)", "conduction_bottom_at": "near k = (0.42, 0, 0)", "least_direct_gap_eV": 1.99, "band_gap_with_spin_orbit_eV": 1.83, "least_direct_gap_with_spin_orbit_eV": 1.83}, "ground_state": {"method": "r²SCAN+rVV10", "program": "dft", "energy_above_hull_meV_per_atom": 12, "band_gap_eV": 1.11, "band_gap_with_spin_orbit_eV": 0.94, "magnetic_order": "none"}, "notes_on_the_results": {"notes": ["The valence bands are as high at Γ, to within 0.01 eV.", "The conduction bands are as low at the zone-boundary point k = (0, 0, 0.5), to within 0.01 eV."]}, "run_times": {"this_property": ["HSE06 single point with band energies (20 atoms, 30 k-points, bands at 10 k-points): 46 s on 32 vCPUs (AMD EPYC).", "HSE06 single point with band energies (20 atoms, 8 k-points, bands at 1 k-point): 28 s on 16 vCPUs (AMD EPYC).", "HSE06+SOC single point with band energies (20 atoms, 8 k-points, bands at 1 k-point): 1.9 min on 32 vCPUs (AMD EPYC).", "Together these used 91 vCPU-minutes."]}}